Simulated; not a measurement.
{"subject": "A step of wet etching: the Si–C bond of Si(OSiH₃)₃–CH₃, attacked in water by HF₂⁻, with 3 further water molecules", "context": "The cluster is a free molecule that stands for one site of a low-k organosilicate, with no lattice to hold it. The etchant is met in buffered and dilute HF. Clusters and etchants are crossed systematically, so this needn't be a workable etch, and one step's rate isn't a film's etch rate.", "cluster_smiles": "[SiH3]O[Si:1](O[SiH3])(O[SiH3])[CH3:2]", "etchant_smiles": "[F-:3].F", "numbered_atoms": "1 is the centre, 2 leaves it, and 3 or an atom like it attacks. Protons on N, O, S and halogens are free to move, so the names are of the starting forms.", "total_charge": -1, "method": {"search": "A learned potential (OrbMol-v2), with a correction for the solvent that we fitted to DFT, searched at random for the complexes, intermediates and saddles, with protons passing directly or by way of the other molecules. It kept only paths on which the named etchant breaks the named bond, though a water may bind the centre too, and which leave the cluster's other bonds whole. So an attack by another of the molecules, on another bond or on a capping group may be faster. Most of that search ran on a quicker network that we taught to copy the potential, which then refined the lowest. All structures are closed shells, so no path by way of radicals, or of the solid's own electrons and holes, was searched.", "structures_and_vibrations": "B3LYP-D4 in PySCF, in a C-PCM continuum of water with SMD's radii (but at least 2 Å for metals), then converged the lowest candidates, followed each saddle downhill to both its ends by relaxations in short steps, and gave the vibrations, by differences of its forces. Its basis is def2-SVP on H to F, and def2-TZVP on heavier atoms without the main groups' f functions, with diffuse functions on N, chalcogens and halogens. Every structure, vibration and energy here is from DFT or beyond. ", "energies": "Final energies are single points by PySCF, in the def2-TZVPD basis with density fitting, in SMD's continuum of water at 25 °C, with SMD18's radii for Br and I and at least 2 Å for each metal. Elements past Kr have def2's scalar-relativistic core potentials, and there is no other relativity, no spin–orbit coupling and no counterpoise correction. The second continuum is C-PCM, with 1.2 times the van der Waals radii (1.32 Å for H, and at least 2.4 Å for metals) and no surface tensions. The values in a vacuum are on the same structures. There most ions with two or more negative charges don't bind their last electrons, which only the basis holds in. CCSD(T) is a composite estimate of its basis limit in a vacuum, with ωB97M-V's solvation energy added: Hartree–Fock in quadruple zeta, MP2's correlation extrapolated from triple and quadruple zeta (both by PySCF), and Psi4's DLPNO-CCSD(T) less its local MP2 in triple zeta, with its normal cut-offs, but for a tight one on pairs and looser ones on triples. The bases are jun-cc-pV(n+d)Z for H, B to F and Al to Cl, cc-pwCVnZ for the d block, and aug-cc-pwCVnZ less its highest diffuse shell for the heavier p block, with core potentials from Cu on. The d block's outer cores and the heavier p block's d shells are correlated, and other cores are frozen. On 14 small reactions of ours, the local approximation was 0.014 eV (0.6% of their mean size) from canonical CCSD(T) on average, and at most 0.04 eV (3%), and bound every complex a little too weakly. ωB97M-V was repeated in def2-QZVPPD, as a check of the basis. Psi4 repeated ωB97M-V as a second code, with PCMSolver's IEF-PCM on the same spheres, in the median of five tilings. It began from PySCF's orbitals in a small basis, and took from PySCF SMD's surface tensions and any core potentials' integrals.", "charges_and_bond_orders": "Charges, Wiberg's bond orders (both in intrinsic atomic orbitals) and frontier levels are ωB97M-V's in SMD. Atoms are numbered by their lines in that point's own structure, and angles are in degrees.", "free_energies": "A free energy adds to each method's energy the zero-point and thermal terms of a rigid rotor and harmonic oscillator, with Grimme's free-rotor entropy for soft modes, at 1 mol/L. Each state is the lowest arrangement that was found for it, with no symmetry number or entropy of conformers, so values are for one bond. Changes of conformer and of hydrogen bonds, the moves of protons away from an intermediate's centre or within the reactants' and products' complexes, and a metal's uptake of water are all taken to be fast.", "barriers_and_rates": "The barrier is the largest rise in free energy along the path, from the separate reactants, their complex, or any intermediate that is reached before that rise's top. B3LYP-D4, with estimated thermal terms, judges which minima off the path are so reached. But where such a minimum seemed deep enough to raise the barrier, and its way in lay within about 30 kJ/mol of that top, ωB97M-V at 25 °C settles it for all methods. Every method's barrier is along the path that is lowest by ωB97M-V, which needn't be its own lowest. Rates are Eyring's, with no tunnelling or recrossing. The continuum is that of pure water at 25 °C at every temperature, which is a rough stand-in for a hot or concentrated bath, and its own entropy is counted in the energy. Bringing molecules together costs a gas's entropy here, so a barrier from the separate reactants probably grows too fast with temperature, by roughly 15 kJ/mol in 100 K, and these rates give no reliable activation energy."}, "known_errors": "These calculations missed their check against measurements, in every method. On 31 measured rates of molecules in water, ωB97M-V's barriers are 13 kJ/mol (17%) off on average, which is over a hundredfold in rate. It orders 49 of 53 clearly different pairs of molecules' rates rightly, but its differences are about as far off as the measured ones are large. Against 19 etch rates of Si, Ge and their compounds, each taken as one site's barrier, it's 27 kJ/mol (30%) off, and orders only 16 of 21 clear pairs rightly, so it doesn't predict selectivities. Its 22 activation energies are 30 kJ/mol (51%) too low on average. No molecule tested an oxidation, fluoride's attack on Si, or any bond of Si or Ge but Si–O, and nothing tested HfO₂, ZrO₂, a low-k film or any III–V compound but AlN. In our own tests, three new searches in place of the one, with an earlier and less thorough way of following them up, moved 102 barriers by 4 kJ/mol (6%) on average, 13 of them by over 10, and by at most 26. Converging and vibrating the structures again in a triple-zeta basis on every atom moved 21 smaller cases' barriers by 1.2 kJ/mol (1.4%) on average, and by at most 4. The forces leave out the grid's response. Adding it, on a finer grid, moved 34 structures' free energies by 0.3 kJ/mol on average (0.4% of a typical barrier), and by at most 3.", "separate_reactants": {"about": "The zero of every level is the cluster alone at 1 mol/L, and the etchant together with its waters at 1 mol/L, each in the continuum. The etchant's waters are arranged as in a further search, for forms with fewer hydrogen bonds, whose softer vibrations lower the free energy. ", "cluster": {"centre": "Si2", "centre's_charge": 1.84, "centre's_neighbours": [{"atoms": "Si2–C1", "group": "CH₃, which leaves", "length_ang": 1.834, "bond_order": 0.82, "charge": -0.93}, {"atoms": "Si2–O3", "group": "O(Si)", "length_ang": 1.637, "bond_order": 0.72, "charge": -1.01, "hydrogen_bonds_accepted": 0, "angle_from_the_leaving_atom": 111}, {"atoms": "Si2–O5", "group": "O(Si)", "length_ang": 1.637, "bond_order": 0.72, "charge": -1.01, "hydrogen_bonds_accepted": 0, "angle_from_the_leaving_atom": 111}, {"atoms": "Si2–O7", "group": "O(Si)", "length_ang": 1.637, "bond_order": 0.72, "charge": -1.01, "hydrogen_bonds_accepted": 0, "angle_from_the_leaving_atom": 111}], "highest_filled_eV": -10.901, "lowest_empty_eV": 0.839}, "etchant_with_its_waters": {"molecules": "HF₂⁻ + 3 H₂O", "highest_filled_eV": -11.33, "imaginary_modes_counted_as_real_per_cm": ["52i"]}}, "mechanism": "associative: the centre takes a new group, and the bond breaks afterwards", "lowest_path_found": [{"point": "the reactants' complex", "molecules": "Si₄CH₁₂O₃ + HF₂⁻ + 3 H₂O", "free_energy_at_25_C_kJ_per_mol": {"ωB97M-V": 42.5, "PBE0-D3(BJ)": 39.6, "r²SCAN-D4": 36.3, "LC-ωPBE-D3(BJ)": 44.9, "CCSD(T)": 49.7, "ωB97M-V in C-PCM": 42.6}, "energy_without_thermal_terms_by_ωB97M-V_kJ_per_mol": -31.9, "centre": "Si3", "centre's_charge": 1.83, "centre's_neighbours": [{"atoms": "Si3–C8", "group": "CH₃, which leaves", "length_ang": 1.831, "bond_order": 0.83, "charge": -0.93}, {"atoms": "Si3–O2", "group": "O(Si)", "length_ang": 1.628, "bond_order": 0.74, "charge": -1.0, "hydrogen_bonds_accepted": 0, "angle_from_the_leaving_atom": 111}, {"atoms": "Si3–O4", "group": "O(Si)", "length_ang": 1.648, "bond_order": 0.7, "charge": -1.0, "hydrogen_bonds_accepted": 1, "angle_from_the_leaving_atom": 111}, {"atoms": "Si3–O6", "group": "O(Si)", "length_ang": 1.643, "bond_order": 0.72, "charge": -1.0, "hydrogen_bonds_accepted": 1, "angle_from_the_leaving_atom": 110}], "imaginary_modes_counted_as_real_per_cm": ["20i"]}, {"point": "saddle 1", "what": "Between the two ends of its descents, Si3–F10 forms.", "unstable_mode_per_cm": "100i", "that_mode_mostly_changes": ["Si3–F10"], "free_energy_at_25_C_kJ_per_mol": {"ωB97M-V": 69.5, "PBE0-D3(BJ)": 77.4, "r²SCAN-D4": 63.5, "LC-ωPBE-D3(BJ)": 80.8, "CCSD(T)": 81.1, "ωB97M-V in C-PCM": 66.5}, "energy_without_thermal_terms_by_ωB97M-V_kJ_per_mol": -14.8, "centre": "Si3", "centre's_charge": 1.79, "centre's_neighbours": [{"atoms": "Si3–C8", "group": "CH₃, which leaves", "length_ang": 1.858, "bond_order": 0.8, "charge": -0.91}, {"atoms": "Si3–O2", "group": "O(Si)", "length_ang": 1.709, "bond_order": 0.61, "charge": -1.03, "hydrogen_bonds_accepted": 0, "angle_from_the_leaving_atom": 100}, {"atoms": "Si3–O4", "group": "O(Si)", "length_ang": 1.658, "bond_order": 0.7, "charge": -1.0, "hydrogen_bonds_accepted": 0, "angle_from_the_leaving_atom": 121}, {"atoms": "Si3–O6", "group": "O(Si)", "length_ang": 1.658, "bond_order": 0.7, "charge": -1.01, "hydrogen_bonds_accepted": 0, "angle_from_the_leaving_atom": 118}, {"atoms": "Si3–F10", "group": "F", "length_ang": 2.148, "bond_order": 0.22, "charge": -0.63, "hydrogen_bonds_accepted": 2, "angle_from_the_leaving_atom": 83}]}, {"point": "intermediate 1", "what": "an adduct", "molecules": "Si₄CH₁₂O₃F⁻ + HF + 3 H₂O", "free_energy_at_25_C_kJ_per_mol": {"ωB97M-V": 59.5, "PBE0-D3(BJ)": 67.2, "r²SCAN-D4": 55.8, "LC-ωPBE-D3(BJ)": 69.5, "CCSD(T)": 67.8, "ωB97M-V in C-PCM": 60.2}, "energy_without_thermal_terms_by_ωB97M-V_kJ_per_mol": -26.2, "centre": "Si3", "centre's_charge": 1.79, "centre's_neighbours": [{"atoms": "Si3–C8", "group": "CH₃, which leaves", "length_ang": 1.867, "bond_order": 0.8, "charge": -0.91}, {"atoms": "Si3–O2", "group": "O(Si)", "length_ang": 1.668, "bond_order": 0.68, "charge": -1.0, "hydrogen_bonds_accepted": 0, "angle_from_the_leaving_atom": 122}, {"atoms": "Si3–O4", "group": "O(Si)", "length_ang": 1.684, "bond_order": 0.66, "charge": -0.99, "hydrogen_bonds_accepted": 1, "angle_from_the_leaving_atom": 121}, {"atoms": "Si3–O6", "group": "O(Si)", "length_ang": 1.852, "bond_order": 0.44, "charge": -0.96, "hydrogen_bonds_accepted": 1, "angle_from_the_leaving_atom": 93}, {"atoms": "Si3–F9", "group": "F", "length_ang": 1.776, "bond_order": 0.44, "charge": -0.62, "hydrogen_bonds_accepted": 1, "angle_from_the_leaving_atom": 91}], "imaginary_modes_counted_as_real_per_cm": ["21i"]}, {"point": "saddle 2", "what": "Between the two ends of its descents, Si3–C8 breaks and H26 moves from F10 to C8.", "unstable_mode_per_cm": "992i", "that_mode_mostly_changes": ["F10–H26", "C8–H26"], "free_energy_at_25_C_kJ_per_mol": {"ωB97M-V": 169.2, "PBE0-D3(BJ)": 173.8, "r²SCAN-D4": 152.9, "LC-ωPBE-D3(BJ)": 177.4, "CCSD(T)": 181.3, "ωB97M-V in C-PCM": 175.4}, "energy_without_thermal_terms_by_ωB97M-V_kJ_per_mol": 96.5, "centre": "Si3", "centre's_charge": 1.86, "centre's_neighbours": [{"atoms": "Si3–C8", "group": "CH₄, which leaves", "length_ang": 2.077, "bond_order": 0.43, "charge": -0.85}, {"atoms": "Si3–O2", "group": "O(Si)", "length_ang": 1.709, "bond_order": 0.59, "charge": -1.03, "hydrogen_bonds_accepted": 0, "angle_from_the_leaving_atom": 87}, {"atoms": "Si3–O4", "group": "O(Si)", "length_ang": 1.664, "bond_order": 0.68, "charge": -1.01, "hydrogen_bonds_accepted": 0, "angle_from_the_leaving_atom": 112}, {"atoms": "Si3–O6", "group": "O(Si)", "length_ang": 1.675, "bond_order": 0.67, "charge": -0.98, "hydrogen_bonds_accepted": 1, "angle_from_the_leaving_atom": 133}, {"atoms": "Si3–F9", "group": "F", "length_ang": 1.7, "bond_order": 0.51, "charge": -0.62, "hydrogen_bonds_accepted": 0, "angle_from_the_leaving_atom": 83}], "other_changing_bonds": [{"atoms": "C8–H26", "length_ang": 1.319, "bond_order": 0.46}, {"atoms": "F10–H26", "length_ang": 1.245, "bond_order": 0.31}], "other_imaginary_modes_counted_as_real_per_cm": ["15i"]}, {"point": "the products' complex", "molecules": "Si₄H₉O₃F₂⁻ + CH₄ + 3 H₂O", "free_energy_at_25_C_kJ_per_mol": {"ωB97M-V": -80.6, "PBE0-D3(BJ)": -59.7, "r²SCAN-D4": -83.5, "LC-ωPBE-D3(BJ)": -62.9, "CCSD(T)": -77.1, "ωB97M-V in C-PCM": -80.6}, "energy_without_thermal_terms_by_ωB97M-V_kJ_per_mol": -162.3, "centre": "Si3", "centre's_charge": 1.93, "centre's_neighbours": [{"atoms": "Si3–C8", "group": "CH₄, which leaves", "length_ang": 4.123, "bond_order": 0, "charge": -0.67}, {"atoms": "Si3–O2", "group": "O(Si)", "length_ang": 1.662, "bond_order": 0.69, "charge": -1.02, "hydrogen_bonds_accepted": 0}, {"atoms": "Si3–O4", "group": "O(Si)", "length_ang": 1.674, "bond_order": 0.66, "charge": -1.0, "hydrogen_bonds_accepted": 1}, {"atoms": "Si3–O6", "group": "O(Si)", "length_ang": 1.674, "bond_order": 0.66, "charge": -1.0, "hydrogen_bonds_accepted": 1}, {"atoms": "Si3–F9", "group": "F", "length_ang": 1.764, "bond_order": 0.44, "charge": -0.62, "hydrogen_bonds_accepted": 0}, {"atoms": "Si3–F10", "group": "F", "length_ang": 1.689, "bond_order": 0.51, "charge": -0.64, "hydrogen_bonds_accepted": 0}]}], "barrier": {"at_25_C_kJ_per_mol": {"ωB97M-V": 169.2, "PBE0-D3(BJ)": 173.8, "r²SCAN-D4": 152.9, "LC-ωPBE-D3(BJ)": 177.4, "CCSD(T)": 181.3, "ωB97M-V in C-PCM": 175.4}, "range_over_the_methods_kJ_per_mol": 28.4, "that_range_as_percent_of_ωB97M-V's_barrier": 17, "by_ωB97M-V_it_runs": "from the separate reactants to saddle 2", "its_parts_by_ωB97M-V_kJ_per_mol": {"energy_in_a_vacuum": 76.6, "the_continuum": 19.9, "zero_point_energy": 5.9, "thermal_enthalpy": -5.9, "minus_T_times_entropy": 72.7}, "the_same_rise_by_the_structures'_B3LYP-D4_kJ_per_mol": 196.5, "the_same_rise_in_repeats_kJ_per_mol": {"ωB97M-V/def2-QZVPPD": 172.7, "ωB97M-V by Psi4": 168.9}}, "rates": [{"celsius": 25, "barrier_by_ωB97M-V_kJ_per_mol": 169.2, "log10_of_the_rate_per_second_with_1_mol_per_L_of_etchant": {"ωB97M-V": -16.8, "PBE0-D3(BJ)": -17.7, "r²SCAN-D4": -14.0, "LC-ωPBE-D3(BJ)": -18.3, "CCSD(T)": -19.0, "ωB97M-V in C-PCM": -17.9}, "log10_of_the_dilute_rate_constant_from_the_separate_reactants_by_ωB97M-V_L_per_mol_s": -16.8}, {"celsius": 80, "barrier_by_ωB97M-V_kJ_per_mol": 181.5, "log10_of_the_rate_per_second_with_1_mol_per_L_of_etchant": {"ωB97M-V": -14.0, "PBE0-D3(BJ)": -14.7, "r²SCAN-D4": -11.6, "LC-ωPBE-D3(BJ)": -15.2, "CCSD(T)": -15.8, "ωB97M-V in C-PCM": -14.9}}], "net_reaction": {"about": "That bond's reaction with the neutral reagent, between separate molecules in the continuum with no explicit water, each at 1 mol/L but for water, which is pure. Against eight measured equilibria, ωB97M-V's net reactions are 28 kJ/mol (109%) too favourable for the four in which HF replaces a borate's OH, and 6 (47%) off on average for the rest. Against the NBS tables (Wagman et al., J. Phys. Chem. Ref. Data 11, Suppl. 2, 1982), ωB97M-V in SMD hydrates a lone HF 14 kJ/mol (43%) too weakly, and a water 4 kJ/mol (16%) too strongly, which by itself makes the side with HF too high.", "smiles": "C[Si](O[SiH3])(O[SiH3])O[SiH3] + F >> C + F[Si](O[SiH3])(O[SiH3])O[SiH3]", "free_energy_at_25_C_kJ_per_mol": {"ωB97M-V": -127.2, "PBE0-D3(BJ)": -119.4, "r²SCAN-D4": -133.6, "LC-ωPBE-D3(BJ)": -120.0, "CCSD(T)": -130.6, "ωB97M-V in C-PCM": -133.4}, "energy_without_thermal_terms_by_ωB97M-V_kJ_per_mol": -124.4}, "other_saddles_or_held_points": {"about": "These are the structures' own B3LYP-D4 energies, with no thermal terms, above the reactants' complex. None is on the paths above.", "list": [{"between": ["the products' complex", "an adduct"], "is_a_saddle": true, "energy_kJ_per_mol": 170.2, "changing_bonds_ang": ["O–H 2.54", "Si–C 2.08", "C–H 1.33"]}]}, "starts_in_the_search": 7526, "series": ["Si–CH₃, with OH or OSiH₃ on the centre, in which what changes is the number of OSiH₃ groups on the centre", "Si(OSiH₃)₃–CH₃ with each etchant"], "structures_ang": {"the separate cluster": ["C -0.436 2.514 -1.015", "Si -0.142 0.832 -0.345", "O -1.552 0.116 0.077", "Si -2.288 -0.923 1.121", "O 0.814 0.897 0.982", "Si 1.932 0.108 1.898", "O 0.594 -0.116 -1.459", "Si 0.783 -1.652 -2.021", "H 0.515 2.979 -1.320", "H -0.908 3.155 -0.255", "H -1.099 2.469 -1.893", "H -1.984 -0.538 2.520", "H -1.806 -2.304 0.877", "H -3.748 -0.852 0.884", "H 2.375 1.025 2.972", "H 1.325 -1.108 2.493", "H 3.090 -0.284 1.059", "H -0.543 -2.267 -2.273", "H 1.557 -1.586 -3.281", "H 1.519 -2.465 -1.022"], "the reactants' complex": ["Si -2.439 2.390 2.239", "O -1.131 1.435 1.946", "Si -0.242 0.469 0.982", "O -1.087 -0.924 0.742", "Si -2.371 -1.783 1.342", "O -0.079 1.172 -0.494", "Si -1.053 1.729 -1.718", "C 1.406 0.136 1.708", "F 2.728 -2.851 -0.370", "F 4.029 -0.991 -0.625", "O 2.592 0.991 -1.708", "O 1.097 -0.711 -3.417", "O 0.285 -2.427 -1.362", "H -3.539 2.048 1.307", "H -2.875 2.166 3.636", "H -2.056 3.809 2.054", "H -3.000 -2.499 0.210", "H -3.342 -0.854 1.966", "H -1.886 -2.753 2.351", "H -1.990 2.736 -1.164", "H -0.182 2.351 -2.736", "H -1.825 0.608 -2.302", "H 1.296 -0.323 2.703", "H 1.977 -0.553 1.068", "H 1.981 1.069 1.815", "H 3.384 -1.921 -0.493", "H 1.812 1.122 -1.140", "H 3.124 0.291 -1.261", "H 1.662 -0.081 -2.920", "H 0.759 -1.315 -2.718", "H 1.168 -2.604 -0.958", "H -0.205 -1.930 -0.683"], "saddle 1": ["Si 2.787 -0.613 -2.860", "O 1.538 -0.974 -1.872", "Si 0.700 -0.135 -0.640", "O 1.739 1.155 -0.564", "Si 1.760 2.615 0.194", "O -0.707 0.133 -1.475", "Si -1.267 -0.356 -2.940", "C 0.697 -1.428 0.695", "F -3.278 -1.749 -0.380", "F -0.330 1.029 0.842", "O -2.775 0.165 1.011", "O -2.508 -0.492 3.664", "O -0.058 0.694 3.424", "H 2.567 0.653 -3.608", "H 2.926 -1.716 -3.846", "H 4.066 -0.492 -2.112", "H 2.984 3.296 -0.306", "H 0.601 3.468 -0.161", "H 1.887 2.501 1.666", "H -0.428 0.181 -4.042", "H -2.641 0.178 -3.091", "H -1.305 -1.835 -3.051", "H 1.068 -2.390 0.314", "H 1.350 -1.112 1.524", "H -0.310 -1.573 1.110", "H -1.849 0.507 0.868", "H -3.042 -0.946 0.201", "H -2.783 -0.112 1.962", "H -1.585 -0.129 3.676", "H -2.406 -1.448 3.788", "H -0.092 0.825 2.439", "H 0.695 0.102 3.571"], "intermediate 1": ["Si 0.293 -2.472 -2.649", "O -0.416 -1.621 -1.436", "Si -0.069 -0.252 -0.549", "O 0.900 -0.435 0.817", "Si 0.760 -1.382 2.163", "O -1.556 -0.636 0.485", "Si -2.676 -1.811 0.172", "C -0.712 1.431 -1.038", "F 1.409 -0.007 -1.503", "F -2.103 1.121 2.030", "O 2.726 2.359 -1.476", "O -0.013 2.976 2.433", "O 2.328 1.941 1.274", "H -0.595 -3.623 -2.940", "H 1.625 -2.985 -2.245", "H 0.435 -1.655 -3.879", "H 2.120 -1.485 2.746", "H -0.141 -0.783 3.174", "H 0.279 -2.739 1.812", "H -2.119 -3.179 0.291", "H -3.309 -1.647 -1.159", "H -3.732 -1.653 1.206", "H -1.805 1.505 -0.956", "H -0.412 1.683 -2.066", "H -0.273 2.193 -0.374", "H -1.880 0.358 1.375", "H 2.240 1.512 -1.586", "H 2.144 3.031 -1.862", "H 0.802 2.639 1.997", "H -0.694 2.299 2.259", "H 1.929 1.058 1.122", "H 2.516 2.257 0.362"], "saddle 2": ["Si -0.235 -1.039 -2.994", "O -0.363 -0.655 -1.411", "Si 0.395 0.471 -0.372", "O 1.634 0.836 -1.422", "Si 2.928 1.851 -1.404", "O 0.778 -0.696 0.767", "Si 0.594 -2.340 0.693", "C -1.266 1.683 -0.668", "F 0.838 1.688 0.730", "F -2.081 0.212 1.226", "O -1.101 0.463 3.743", "O -3.580 -1.618 -0.049", "O 1.685 0.190 3.236", "H 1.079 -1.654 -3.314", "H -1.302 -2.020 -3.310", "H -0.416 0.157 -3.859", "H 3.691 1.607 -2.651", "H 2.494 3.270 -1.373", "H 3.806 1.584 -0.238", "H 1.224 -2.863 1.930", "H -0.828 -2.746 0.673", "H 1.298 -2.917 -0.477", "H -0.541 2.018 -1.435", "H -1.466 2.584 -0.074", "H -2.138 1.359 -1.252", "H -1.507 0.838 0.315", "H -0.130 0.371 3.649", "H -1.443 0.368 2.827", "H -4.499 -1.358 0.110", "H -3.044 -0.952 0.442", "H 1.451 -0.082 2.318", "H 2.047 -0.611 3.645"], "the products' complex": ["Si 2.135 -2.828 2.374", "O 0.873 -2.382 1.415", "Si 0.443 -0.964 0.663", "O -0.513 0.155 1.461", "Si -0.121 1.409 2.468", "O 1.013 -0.619 -0.873", "Si 2.426 0.074 -1.387", "C -0.696 2.381 -1.461", "F 1.873 -0.184 1.338", "F -0.934 -1.690 0.005", "O -3.208 0.156 0.693", "O -3.396 -0.338 -2.076", "O -0.811 -1.037 -2.952", "H 1.928 -4.258 2.711", "H 3.434 -2.690 1.671", "H 2.172 -2.046 3.634", "H -1.410 2.047 2.834", "H 0.540 0.926 3.702", "H 0.734 2.416 1.799", "H 2.584 1.461 -0.895", "H 2.346 0.101 -2.867", "H 3.599 -0.738 -0.985", "H -1.307 1.628 -0.946", "H -0.349 1.972 -2.421", "H -1.295 3.285 -1.642", "H -0.501 -0.397 -3.610", "H -2.486 -0.568 -2.368", "H 0.172 2.632 -0.836", "H -2.257 0.104 0.940", "H -3.313 -0.152 -1.115", "H -0.203 -0.920 -2.187", "H -3.471 1.062 0.915"]}, "run_times": ["search by a learned potential (OrbMol-v2) plus a model of solvation (32 atoms): 649 s on 32 vCPUs (AMD EPYC).", "convergence of saddles, with the descents to their ends, by B3LYP-D4 in C-PCM water, in PySCF, 5 runs (32 atoms): 913 to 2,122 s each on 16 vCPUs (AMD EPYC, Intel Xeon).", "relaxation of the lowest candidates by B3LYP-D4 in C-PCM water, in PySCF, 3 runs (32 atoms): 472 to 747 s each on 16 vCPUs (AMD EPYC).", "vibrations by B3LYP-D4 in C-PCM water, in PySCF, 5 runs (32 atoms): 801 to 1,083 s each on 32 vCPUs (AMD EPYC, Intel Xeon).", "search by a learned potential (OrbMol-v2) plus a model of solvation, 3 runs (12 to 20 atoms): 192 to 353 s each on 16 vCPUs (AMD EPYC).", "relaxation of the lowest candidates by B3LYP-D4 in C-PCM water, in PySCF, 2 runs (17 to 20 atoms): 205 to 213 s each on 8 vCPUs (AMD EPYC).", "vibrations by B3LYP-D4 in C-PCM water, in PySCF, 2 runs (17 to 20 atoms): 227 to 328 s each on 16 vCPUs (AMD EPYC).", "relaxation of the lowest candidates by B3LYP-D4 in C-PCM water, in PySCF, 3 runs (2 to 12 atoms): 12 to 105 s each on 4 vCPUs (AMD EPYC).", "vibrations by B3LYP-D4 in C-PCM water, in PySCF, 3 runs (2 to 12 atoms): 7 to 189 s each on 4 vCPUs (AMD EPYC).", "search by a learned potential (OrbMol-v2) plus a model of solvation, 2 runs (2 to 5 atoms): 11 to 12 s each on 4 vCPUs (AMD EPYC).", "def2-TZVPD single points in PySCF, in four functionals in SMD water, and in ωB97M-V also in C-PCM and a vacuum, 5 runs (32 atoms): 693 to 1,161 s each on 8 vCPUs (AMD EPYC, Intel Xeon).", "ωB97M-V/def2-QZVPPD single point in SMD water, in PySCF, 5 runs (32 atoms): 269 to 306 s each on 32 vCPUs (AMD EPYC, Intel Xeon).", "def2-TZVPD single points in PySCF, in four functionals in SMD water, and in ωB97M-V also in C-PCM and a vacuum, 5 runs (2 to 20 atoms): 11 to 327 s each on 4 vCPUs (AMD EPYC, Intel Xeon).", "ωB97M-V/def2-QZVPPD single point in SMD water, in PySCF (20 atoms): 205 s on 8 vCPUs (AMD EPYC).", "ωB97M-V/def2-QZVPPD single point in SMD water, in PySCF (12 atoms): 67 s on 4 vCPUs (AMD EPYC)."]}